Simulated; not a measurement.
{"formula": "Sc3ZrC2Te2", "space_group": "P3m1", "property": "Bader charges", "method": {"name": "r²SCAN, with Bader's analysis of the density", "program": "our DFT code", "known_error": "In our tests on over 100 crystals, our DFT code's and VASP's mean charges of an element differed by 0.01 e in the median, and by about 0.3 e at most, in perchlorates, where our DFT code's match a calculation with all the electrons."}, "notes": ["A Bader charge is not an oxidation state: in a salt it's usually smaller, and in an alloy it also counts how the atoms share the space.", "Our own script averages the atoms' charges, and gives any maximum of the density on a bond between two like atoms of a non-metal or metalloid to those atoms.", "Electrons between the atoms, as in an electride, count as an atom's unless the density has a maximum there.", "The values leave out spin–orbit coupling."], "values": {"mean_charges_e": {"Sc": 1.67, "Zr": 1.78, "C": -2.22, "Te": -1.18}, "mean_basin_volumes_Å3": {"Sc": 10.6, "Zr": 13.6, "C": 19.0, "Te": 31.4}}, "structure": {"cell": {"a": 3.58, "c": 13.166}, "sites": [["Sc", "1a", 0, 0, 0], ["Sc", "1a", 0, 0, 0.3169], ["Sc", "1b", "1/3", "2/3", 0.4955], ["Zr", "1b", "1/3", "2/3", 0.8187], ["C", "1c", "2/3", "1/3", 0.4083], ["C", "1c", "2/3", "1/3", 0.9057], ["Te", "1a", 0, 0, 0.6588], ["Te", "1b", "1/3", "2/3", 0.158]], "relaxed_in": "r²SCAN", "starting_structure": "a calculated one from the Open Quantum Materials Database"}, "ground_state": {"method": "r²SCAN", "program": "our DFT code", "energy_above_hull_meV_per_atom": 82, "magnetic_order": "none"}, "run_times": {"this_property": ["Our DFT code, r²SCAN single point with Bader charges (8 atoms, 784 k-points): 24 s on 4 vCPUs (AMD EPYC)."]}}